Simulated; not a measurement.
{"material": "amorphous Al₀.₉Si₀.₁O₁.₁₃N₀.₂₈ on GaN", "family": "amorphous insulators on GaN and silicon carbide", "design": {"channel": "GaN", "host": "Al", "guest": "Si", "share": 0.1, "nitrogen": 0.2}, "what": "one cell of amorphous Al₀.₉Si₀.₁O₁.₁₃N₀.₂₈", "formula": "Al47N15O58Si5", "method": "Quenched from the melt with the learned potential PET-MAD, which also gave the vibrations, and relaxed with its cell in r²SCAN (our DFT code). The gap with vibrations is from one snapshot, so its difference from the gap at rest is noisy. A gap is at Γ. It passes over one filled level for every 20 anions, and up to as many empty ones that are spread over fewer than ten atoms. The optical permittivity is from r²SCAN in VASP.", "check_against_measurements": {"summary": "Barriers for holes were compared with 18 photoemission values from three groups, mostly of simple oxides on GaN. A change of insulator within one group's values was 0.63 eV off, against 1.03 eV for predicting no change, but among the metal oxides alone it was hardly better than predicting no change. Barriers for electrons failed the same check (1.6 eV off, no better than no change), and oxynitrides, the interface's own dipole and the other properties are unchecked.", "properties": {"barrier for holes": {"bar": "missed, with an error in a change of 0.63 eV, where 0.5 was allowed and predicting no change gives 1.03", "least_change_taken_as_resolved": "0.65 eV"}}, "failed": {"barrier for electrons": "an error in a change of 1.63 eV, against a bar of 0.50 and 1.60 for predicting no change"}}, "known_limit": "Against 12 measured cases on GaN and SiC, ten of this method's conduction edges were within about 0.8 eV, as often high as low. MgO's was about 3 eV too low, and that of an oxide of Al and Ti 1.5 eV too high. So a change in the barrier for electrons between insulators was no better than predicting none.", "caveats": ["By our own rule, a cell is partly crystallised if its cations' strongest Bragg peak is over half a perfect crystal's. Glassy ones have 0.15 to 0.4 of it, and some lie between.", "The hybrid's gaps of these glasses can miss those of real films by about 2 eV either way. Silica's is 9.9 eV against a measured 8.9 (Afanas'ev and Stesmans, 2000), and MgO's barriers on GaN are 2.3 eV for holes and 0.1 for electrons, against a measured 1.2 and 2.8 (Supardan and colleagues, 2019)."], "quench_ps": 13.8, "partly_crystallised": false, "gap_ev": {"r2scan": 3.733, "hse06": 4.649, "dielectric_dependent_pbe0": 6.293, "dielectric_dependent_pbe0_with_vibrations": 6.195}, "cations": {"Al": {"anions_around": 4.298, "median_bond_angstrom": 1.833}, "Si": {"anions_around": 4.0, "median_bond_angstrom": 1.679}}, "largest_force_left_ev_angstrom": 0.032, "structure_from_learned_potential": {"lattice_angstrom": [[11.482, 0.0, 0.0], [0.0, 11.482, 0.0], [0.0, 0.0, 11.482]], "sites_fractional": [["O", 0.0973, 0.5701, 0.3171], ["O", 0.7674, 0.6632, 0.1125], ["O", 0.7117, 0.3325, 0.336], ["N", 0.2529, 0.023, 0.0513], ["Al", 0.3751, 0.1969, 0.3117], ["O", 0.4332, 0.8593, 0.4509], ["Al", 0.3932, 0.161, 0.8557], ["O", 0.0435, 0.8851, 0.0963], ["Al", 0.5193, 0.8456, 0.8438], ["O", 0.2373, 0.7035, 0.0686], ["O", 0.6256, 0.7773, 0.9327], ["O", 0.9622, 0.9097, 0.334], ["Al", 0.0807, 0.8148, 0.3076], ["N", 0.8444, 0.9708, 0.5337], ["Al", 0.7525, 0.2164, 0.7968], ["O", 0.6708, 0.1495, 0.1514], ["Al", 0.1476, 0.2294, 0.6517], ["Al", 0.2804, 0.8337, 0.423], ["Al", 0.0474, 0.4831, 0.0298], ["Al", 0.5096, 0.993, 0.4471], ["Al", 0.1147, 0.7721, 0.0062], ["Si", 0.026, 0.2547, 0.1723], ["Al", 0.8833, 0.1088, 0.4518], ["Al", 0.0946, 0.0292, 0.072], ["O", 0.3963, 0.0852, 0.2131], ["Al", 0.7769, 0.9732, 0.6764], ["Al", 0.1286, 0.0701, 0.3412], ["O", 0.9011, 0.9803, 0.7601], ["Al", 0.4233, 0.206, 0.5787], ["O", 0.9523, 0.4604, 0.9013], ["O", 0.7335, 0.149, 0.9367], ["Al", 0.9992, 0.9783, 0.6046], ["O", 0.8973, 0.4902, 0.3998], ["N", 0.1301, 0.3388, 0.7725], ["Si", 0.6934, 0.709, 0.2248], ["O", 0.2836, 0.1603, 0.6176], ["Al", 0.5239, 0.8281, 0.0704], ["Al", 0.1479, 0.7401, 0.5979], ["O", 0.4452, 0.1358, 0.444], ["O", 0.7364, 0.4932, 0.5532], ["O", 0.8173, 0.1035, 0.3165], ["O", 0.5717, 0.9901, 0.8454], ["Al", 0.9048, 0.8799, 0.1886], ["Al", 0.3404, 0.163, 0.0787], ["N", 0.7576, 0.8374, 0.2687], ["O", 0.6188, 0.0033, 0.3549], ["O", 0.4724, 0.1475, 0.9887], ["N", 0.0422, 0.3385, 0.2939], ["O", 0.6982, 0.3579, 0.7528], ["O", 0.9536, 0.501, 0.1587], ["N", 0.8535, 0.6473, 0.7756], ["Al", 0.2874, 0.9291, 0.9274], ["Al", 0.55, 0.3589, 0.6983], ["O", 0.2002, 0.4809, 0.9823], ["O", 0.0147, 0.8196, 0.6319], ["N", 0.9272, 0.4426, 0.6624], ["O", 0.5295, 0.3237, 0.5459], ["O", 0.4226, 0.595, 0.9054], ["N", 0.0057, 0.6512, 0.9868], ["Al", 0.9726, 0.357, 0.7851], ["N", 0.0945, 0.0792, 0.6988], ["Al", 0.2151, 0.5862, 0.4138], ["Al", 0.1647, 0.3267, 0.3978], ["Al", 0.6982, 0.9961, 0.2257], ["O", 0.1238, 0.3399, 0.5448], ["Al", 0.3125, 0.5848, 0.0106], ["Si", 0.9743, 0.6008, 0.8496], ["N", 0.1882, 0.5869, 0.569], ["Al", 0.7823, 0.5911, 0.4426], ["O", 0.2899, 0.2365, 0.938], ["O", 0.3148, 0.2862, 0.1709], ["O", 0.0747, 0.3231, 0.0488], ["O", 0.2696, 0.4388, 0.3649], ["N", 0.0735, 0.1211, 0.1986], ["O", 0.9749, 0.7332, 0.2214], ["O", 0.0399, 0.0738, 0.47], ["Al", 0.311, 0.9584, 0.1893], ["O", 0.6025, 0.9539, 0.0986], ["Al", 0.832, 0.8632, 0.4127], ["Al", 0.2403, 0.0129, 0.6778], ["Al", 0.4217, 0.8393, 0.6098], ["Al", 0.8682, 0.3882, 0.5252], ["O", 0.9924, 0.092, 0.9687], ["N", 0.4839, 0.2112, 0.7332], ["O", 0.3286, 0.0248, 0.8073], ["Al", 0.7648, 0.2257, 0.2444], ["Al", 0.7154, 0.7188, 0.825], ["O", 0.465, 0.4814, 0.7133], ["Al", 0.7725, 0.5043, 0.7093], ["O", 0.8301, 0.9913, 0.114], ["N", 0.4775, 0.7453, 0.7245], ["Al", 0.9137, 0.6455, 0.1166], ["O", 0.8593, 0.2418, 0.5169], ["O", 0.4005, 0.838, 0.1767], ["O", 0.5106, 0.9805, 0.6092], ["Al", 0.988, 0.0878, 0.816], ["Al", 0.5831, 0.3344, 0.4047], ["O", 0.6885, 0.6157, 0.3309], ["Al", 0.5611, 0.071, 0.7213], ["O", 0.5579, 0.7094, 0.1734], ["N", 0.2608, 0.8698, 0.6001], ["Al", 0.3558, 0.4168, 0.2378], ["O", 0.9044, 0.2226, 0.8022], ["O", 0.4176, 0.8529, 0.9557], ["Si", 0.9981, 0.4778, 0.2958], ["O", 0.7056, 0.1091, 0.6953], ["Al", 0.8519, 0.1217, 0.0396], ["O", 0.8815, 0.2465, 0.135], ["Si", 0.4904, 0.6034, 0.7802], ["O", 0.6407, 0.5887, 0.7824], ["Al", 0.6085, 0.0857, 0.0187], ["O", 0.3245, 0.6847, 0.3529], ["O", 0.4649, 0.332, 0.3136], ["Al", 0.1836, 0.3381, 0.9232], ["Al", 0.8742, 0.7552, 0.6508], ["O", 0.1374, 0.759, 0.4373], ["O", 0.3782, 0.5454, 0.1557], ["O", 0.0864, 0.5976, 0.7679], ["Al", 0.1082, 0.4823, 0.6555], ["O", 0.8349, 0.7246, 0.5001], ["N", 0.2086, 0.9283, 0.3092], ["O", 0.1628, 0.8553, 0.8891], ["O", 0.2318, 0.1904, 0.3746], ["O", 0.7401, 0.8256, 0.7078], ["Al", 0.3997, 0.6909, 0.2202]]}, "structure_after_r2scan": {"lattice_angstrom": [[11.782, -0.244, 0.309], [-0.244, 11.347, 0.2], [0.309, 0.2, 11.305]], "sites_fractional": [["O", 0.1039, 0.5709, 0.309], ["O", 0.7704, 0.6658, 0.1176], ["O", 0.7055, 0.3317, 0.3308], ["N", 0.2542, 0.0152, 0.0527], ["Al", 0.37, 0.2048, 0.3032], ["O", 0.4103, 0.8751, 0.4482], ["Al", 0.3914, 0.1566, 0.844], ["O", 0.0345, 0.8874, 0.0806], ["Al", 0.5344, 0.8348, 0.8304], ["O", 0.243, 0.7429, 0.0118], ["O", 0.6231, 0.7689, 0.9392], ["O", 0.9613, 0.9079, 0.3376], ["Al", 0.07, 0.8042, 0.3238], ["N", 0.8336, 0.9648, 0.5456], ["Al", 0.7541, 0.2159, 0.7959], ["O", 0.6721, 0.1552, 0.1624], ["Al", 0.1574, 0.2206, 0.6565], ["Al", 0.2632, 0.83, 0.4382], ["Al", 0.0528, 0.487, 0.0286], ["Al", 0.4972, 0.0053, 0.4393], ["Al", 0.1033, 0.7855, 0.9838], ["Si", 0.0266, 0.2518, 0.1725], ["Al", 0.8759, 0.1068, 0.4587], ["Al", 0.0981, 0.0322, 0.068], ["O", 0.392, 0.086, 0.2118], ["Al", 0.7593, 0.9677, 0.6988], ["Al", 0.1203, 0.0611, 0.3418], ["O", 0.8904, 0.9883, 0.7649], ["Al", 0.4318, 0.2201, 0.5777], ["O", 0.9656, 0.4644, 0.9029], ["O", 0.7318, 0.1486, 0.9419], ["Al", 0.987, 0.9786, 0.6105], ["O", 0.901, 0.4914, 0.4002], ["N", 0.1296, 0.3373, 0.773], ["Si", 0.6952, 0.7095, 0.2335], ["O", 0.2959, 0.202, 0.6217], ["Al", 0.5319, 0.8314, 0.0664], ["Al", 0.1355, 0.7158, 0.621], ["O", 0.4583, 0.1611, 0.4303], ["O", 0.7478, 0.4878, 0.5654], ["O", 0.8141, 0.0998, 0.3229], ["O", 0.6138, 0.964, 0.7914], ["Al", 0.9068, 0.8816, 0.1915], ["Al", 0.3407, 0.1617, 0.0719], ["N", 0.7595, 0.8375, 0.2765], ["O", 0.6112, 0.9956, 0.3519], ["O", 0.4742, 0.1428, 0.9802], ["N", 0.0425, 0.3349, 0.294], ["O", 0.7014, 0.3589, 0.7625], ["O", 0.9566, 0.4991, 0.1607], ["N", 0.8529, 0.6356, 0.786], ["Al", 0.2978, 0.9093, 0.9391], ["Al", 0.5633, 0.3629, 0.6923], ["O", 0.2032, 0.4941, 0.9779], ["O", 0.0077, 0.8213, 0.6365], ["N", 0.9363, 0.4408, 0.6665], ["O", 0.5392, 0.3369, 0.5384], ["O", 0.4262, 0.5966, 0.9023], ["N", 0.0051, 0.6557, 0.9875], ["Al", 0.977, 0.3561, 0.7943], ["N", 0.0973, 0.0694, 0.7013], ["Al", 0.2117, 0.5789, 0.4143], ["Al", 0.1606, 0.3141, 0.3944], ["Al", 0.7018, 0.9929, 0.2279], ["O", 0.113, 0.3218, 0.5426], ["Al", 0.3112, 0.6064, 0.0012], ["Si", 0.9771, 0.6085, 0.8489], ["N", 0.1864, 0.5704, 0.5712], ["Al", 0.7843, 0.5859, 0.4447], ["O", 0.2945, 0.2387, 0.9304], ["O", 0.3182, 0.289, 0.1611], ["O", 0.0814, 0.3265, 0.0478], ["O", 0.2621, 0.4339, 0.3572], ["N", 0.0735, 0.1182, 0.1976], ["O", 0.9706, 0.731, 0.2284], ["O", 0.0281, 0.0731, 0.4721], ["Al", 0.3083, 0.9527, 0.1935], ["O", 0.6083, 0.9587, 0.0982], ["Al", 0.8272, 0.8635, 0.4213], ["Al", 0.2074, 0.958, 0.7283], ["Al", 0.4107, 0.8438, 0.6111], ["Al", 0.8713, 0.3886, 0.5329], ["O", 0.9975, 0.0979, 0.9686], ["N", 0.4966, 0.2105, 0.7285], ["O", 0.331, 0.0155, 0.8066], ["Al", 0.7691, 0.2258, 0.2506], ["Al", 0.7193, 0.7044, 0.841], ["O", 0.4719, 0.4771, 0.7111], ["Al", 0.7809, 0.5, 0.7187], ["O", 0.8322, 0.9934, 0.118], ["N", 0.4815, 0.743, 0.7125], ["Al", 0.9128, 0.644, 0.1228], ["O", 0.8599, 0.2441, 0.5125], ["O", 0.3977, 0.8343, 0.1679], ["O", 0.4963, 0.9937, 0.5989], ["Al", 0.9855, 0.0897, 0.8161], ["Al", 0.5712, 0.3214, 0.3887], ["O", 0.6888, 0.6092, 0.3394], ["Al", 0.5704, 0.0766, 0.7008], ["O", 0.5623, 0.7173, 0.1889], ["N", 0.251, 0.8467, 0.6167], ["Al", 0.3516, 0.4246, 0.2267], ["O", 0.9027, 0.2222, 0.8092], ["O", 0.4397, 0.8682, 0.9467], ["Si", 0.0032, 0.4756, 0.2959], ["O", 0.7146, 0.1241, 0.6835], ["Al", 0.8546, 0.1244, 0.0357], ["O", 0.887, 0.2451, 0.1348], ["Si", 0.4954, 0.6013, 0.7727], ["O", 0.639, 0.5859, 0.7858], ["Al", 0.6056, 0.1034, 0.0376], ["O", 0.3213, 0.6863, 0.3638], ["O", 0.4605, 0.3481, 0.2984], ["Al", 0.1925, 0.3442, 0.9197], ["Al", 0.8705, 0.7534, 0.6524], ["O", 0.1252, 0.7462, 0.4517], ["O", 0.365, 0.5677, 0.1519], ["O", 0.0854, 0.6447, 0.7647], ["Al", 0.1056, 0.4509, 0.6361], ["O", 0.835, 0.7196, 0.503], ["N", 0.1986, 0.9199, 0.3138], ["O", 0.1607, 0.8822, 0.8668], ["O", 0.2291, 0.1811, 0.3709], ["O", 0.7474, 0.8103, 0.7216], ["Al", 0.4102, 0.6961, 0.2364]]}, "run_times": ["r²SCAN and HSE06 on the channel's crystal in our DFT code (4 atoms): 11 s on 16 vCPUs (Intel Xeon).", "melt, quench and vibrations of the glass with PET-MAD, 6 runs (125 atoms): 1,931 to 3,127 s each on 4 vCPUs (AMD EPYC).", "r²SCAN relaxation of the glass in our DFT code, 6 runs (125 atoms): 85 to 412 s each on 16 vCPUs (AMD EPYC, Intel Xeon).", "levels of the glass in our DFT code, once with HSE06 and twice with dielectric-dependent PBE0, 6 runs (125 atoms): 119 to 422 s each on 16 vCPUs (AMD EPYC, Intel Xeon).", "melt and quench of the insulator on the channel with PET-MAD, 10 runs (316 atoms): 1,594 to 2,667 s each on 16 vCPUs (AMD EPYC).", "r²SCAN relaxation of the stack in our DFT code, 10 runs (406 atoms): 342 to 750 s each on 16 vCPUs (AMD EPYC, Intel Xeon)."]}